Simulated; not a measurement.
{"formula": "Ca2SiS4", "space_group": "Pnma", "property": "point defect", "of": {"defect": "La on Ca's site", "site": ["Ca", "4c", 0.227, 0.25, 0.4828]}, "method": {"name": "HSE06 supercell at one k-point, with the atoms held where r²SCAN left them after a search in PBEsol, and corrected for its size", "program": "VASP 6.6.1, with our DFT code for the band gap and the permittivities, and pydefect 0.10.1 for the correction"}, "notes": ["Where La has a partly filled d or f shell, its levels are less sure, since its structures and spins come from semilocal functionals, and a hybrid too can misplace such a shell.", "Only the nearest neighbours are listed, so longer bonds may be left out.", "The remaining notes are on the crystal's structure and ground state.", "The gap in r²SCAN is typically 20 to 30% too narrow, by our tests."], "caution": "Some of these results are doubtful; see the notes after them.", "values": {"host_band_gap_eV": 4.25, "stable_charges": null, "transition_levels": [{"charges": "+1/0", "above_valence_band_eV": null, "below_conduction_band_eV": null}]}, "structure": {"cell": {"a": 13.585, "b": 8.19, "c": 6.218}, "sites": [["Ca", "4a", 0, 0, 0], ["Ca", "4c", 0.227, 0.25, 0.4828], ["Si", "4c", 0.4067, 0.25, 0.9055], ["S", "4c", 0.0532, 0.25, 0.7223], ["S", "4c", 0.4074, 0.25, 0.2455], ["S", "8d", 0.167, 0.5438, 0.2688]], "relaxed_in": "r²SCAN", "starting_structure": "a calculated one from the Materials Project"}, "ground_state": {"method": "r²SCAN", "program": "our DFT code", "energy_above_hull_meV_per_atom": 0, "magnetic_order": "none"}, "notes_on_the_results": {"notes": ["Charges from +1 to −3 were calculated, in a supercell of 56 atoms whose images lie 10.3 Å apart. There, at one mean-value k-point, away from Γ, VASP relaxed 23 defect structures with PBEsol, and then, with r²SCAN, the best at each charge that the defect held. A relaxation stops, often at its first step in the second functional, once it is predicted to gain under 4 meV more in the first or 8 meV in the second, and that gain is counted. One that runs out of steps may have up to 50 meV left. The size correction (after Kumagai and Oba) uses a static permittivity of 7.5 to 8.0 by axis. Of two sites it is on the one that is lowest at a charge of +1, by 0.13 eV in PBEsol. Its other charges were started only there, and on another site its levels may differ.", "VASP then ran HSE06 on three of the defect's structures and on the perfect cell, with the atoms held. Those are the states that were stable in r²SCAN or might become so, with any other spin that lay lowest in PBEsol but that neither of the two could hold, and the hybrid hasn't tested any other charge. The valence-band top is the perfect cell's highest level, moved by r²SCAN's step from its k-point to the true top, and the gap of 4.3 eV is HSE06's by our DFT code.", "The study in r²SCAN has these doubts. At a charge of 0 the electron settles on La, whose empty 4f levels r²SCAN puts too low, so that charge's energy and levels aren't settled. The hybrid ran only on its structures, so a level beside a charge of 0 isn't settled here either.", "As the Fermi level rises through the gap, the defect's charge seems to go from +1 to 0. (+1/0) isn't settled, and came out 3.70 eV above the valence-band top and 0.55 eV below the conduction-band bottom. No negative state was found to be stable in the gap (but no starting structure put a second electron into the first one's distortion).", "Counting from the valence-band top, the study from r²SCAN's energies, in the same gap, has (+1/0) at 3.45 eV. That study's energy at a charge of 0 isn't plain r²SCAN's, whose self-interaction tends to spread a carrier. The trapped electron's energy is taken from its orbital, as calculated in the same structure without that carrier. Not all of that study's levels are settled.", "At a charge of +1, it has 6 S at 2.84 to 2.90 Å, where Ca had 6 S at 2.79 to 2.87 Å. At a charge of 0, with one unpaired electron and 63% of the atoms' spin on one La, it has 6 S at 2.87 to 2.97 Å, where Ca had 6 S at 2.79 to 2.87 Å.", "With self-interaction taken out, the study in r²SCAN traps an electron 0.80 eV from the conduction-band bottom, at a charge of 0. Methods can differ by half an eV or more on such a carrier, even on one structure.", "HSE06 often makes so wide a gap too narrow, by a few tenths of an eV or, in the widest, by over 2 eV, so levels may lie further from one edge or both than is given, and one just inside the true gap may be missed.", "The remaining notes are on the crystal's structure and ground state.", "Learned potentials relaxed some other structures of this formula and put them higher, and DFT didn't calculate them, so one may still be lower."], "on_the_method": {"known_error": "Twenty donors' levels were 0.13 eV from measured ones on average, but the eight deeper than 0.1 eV were 0.3 off and the worst 1.2."}}, "run_times": {"this_property": ["Our DFT code, r²SCAN single point (28 atoms, 18 k-points): 15 s on 4 vCPUs (Intel Xeon 6975P-C).", "Our DFT code, HSE06 single point with band energies (28 atoms, 8 k-points, bands at 1 k-point): 2.2 min on 16 vCPUs (AMD EPYC).", "Our DFT code, r²SCAN single point with band energies (28 atoms, 32 k-points, bands at 4 k-points): 11 s on 16 vCPUs (AMD EPYC).", "Our DFT code, r²SCAN DFPT Γ-point phonons, permittivity and Born charges with their ground state (28 atoms, 18 k-points, further k-points of its own for the field's response): 91 s on 16 vCPUs (AMD EPYC).", "pydefect, finite-size charge corrections, 33 runs: 2 to 3 s each on 4 vCPUs, summing to 71 s.", "Its runs, timed or not, include those on the perfect crystal, and the semilocal search for the defect's structures."]}}